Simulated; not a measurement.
{"formula": "Sc2WO6", "space_group": "P4_2/mnm", "property": "Raman spectrum", "method": {"name": "harmonic modes at Γ, from force constants, Born charges and Raman tensors by perturbation theory in r²SCAN, with Placzek's formula for a powder's areas at 532 nm and 300 K, off resonance", "program": "The DFT code, with our own scripts for the modes, their symmetries and their areas", "known_error": "In our tests on 40 insulators, half of 110 measured Raman lines were met within 1.4%, and nine in ten within 7%; the line of largest area was the one that is measured strongest in 8 of 10 crystals (whose spectra we took from memory), and no efficiency was set against a measured one."}, "notes": ["Strongest means of largest area. Widths aren't calculated, and a narrow line may stand taller.", "Only a few kinds of bond are examined in naming a mode's motion, so it may also stretch others.", "The values leave out spin–orbit coupling.", "The remaining notes are on the crystal's structure and ground state.", "The gap in r²SCAN is typically 20 to 30% too narrow, by our tests.", "With spin–orbit coupling a gap in r²SCAN is usually too narrow, so it needn't be nearer the real one than the gap without."], "caution": "Some of these results are doubtful; see the notes after them.", "values": {"lines_allowed_by_symmetry": 16, "strongest_line_cm-1": 844, "strongest_line_percent_of_area": 28, "strongest_line_efficiency_1e-9_per_cm_per_sr": 320, "total_efficiency_1e-9_per_cm_per_sr": 1200, "lines": [{"frequency_cm-1": 128, "symmetry": "B1g", "area_percent_of_strongest": 1, "kinetic_energy_and_motion": "O 100%"}, {"frequency_cm-1": 143, "symmetry": "Eg", "area_percent_of_strongest": 2, "kinetic_energy_and_motion": "Sc 88%"}, {"frequency_cm-1": 248, "symmetry": "Eg", "area_percent_of_strongest": 8, "kinetic_energy_and_motion": "Sc 53%, O 47%"}, {"frequency_cm-1": 290, "symmetry": "Eg", "area_percent_of_strongest": 2, "kinetic_energy_and_motion": "O 56%, Sc 44%"}, {"frequency_cm-1": 344, "symmetry": "A1g", "area_percent_of_strongest": "<1", "kinetic_energy_and_motion": "Sc 98%"}, {"frequency_cm-1": 367, "symmetry": "B2g", "area_percent_of_strongest": "<1", "kinetic_energy_and_motion": "Sc 80%, O 20%"}, {"frequency_cm-1": 393, "symmetry": "Eg", "area_percent_of_strongest": 33, "kinetic_energy_and_motion": "O 86%"}, {"frequency_cm-1": 406, "symmetry": "B1g", "area_percent_of_strongest": 20, "kinetic_energy_and_motion": "O 100%"}, {"frequency_cm-1": 446, "symmetry": "Eg", "area_percent_of_strongest": 69, "kinetic_energy_and_motion": "O 98%"}, {"frequency_cm-1": 521, "symmetry": "A1g", "area_percent_of_strongest": 47, "kinetic_energy_and_motion": "O 100%"}, {"frequency_cm-1": 585, "symmetry": "B2g", "area_percent_of_strongest": 34, "kinetic_energy_and_motion": "O 99%; stretches W–O"}, {"frequency_cm-1": 593, "symmetry": "Eg", "area_percent_of_strongest": 2, "kinetic_energy_and_motion": "O 99%; stretches W–O"}, {"frequency_cm-1": 616, "symmetry": "A1g", "area_percent_of_strongest": 41, "kinetic_energy_and_motion": "O 98%; stretches W–O"}, {"frequency_cm-1": 668, "symmetry": "B2g", "area_percent_of_strongest": 1, "kinetic_energy_and_motion": "O 82%, Sc 18%"}, {"frequency_cm-1": 844, "symmetry": "A1g", "area_percent_of_strongest": 100, "kinetic_energy_and_motion": "O 100%; stretches W–O"}, {"frequency_cm-1": 863, "symmetry": "B2g", "area_percent_of_strongest": "<1", "kinetic_energy_and_motion": "O 98%; stretches W–O"}], "optical_modes_by_where_symmetry_allows_them": {"Raman": "4A1g + 2B1g + 4B2g + 6Eg", "infrared": "4A2u + 8Eu", "neither Raman nor infrared": "A1u + 2A2g + 5B1u + B2u"}, "mean_electronic_permittivity": 5.07}, "structure": {"cell": {"a": 4.755, "c": 9.333}, "sites": [["Sc", "4e", 0, 0, 0.3336], ["W", "2a", 0, 0, 0], ["O", "4f", 0.2875, 0.2875, 0], ["O", "8j", 0.3102, 0.3102, 0.347]], "relaxed_in": "r²SCAN", "starting_structure": "a calculated one from the Alexandria database"}, "ground_state": {"method": "r²SCAN", "program": "dft", "energy_above_hull_meV_per_atom": 9, "magnetic_order": "none"}, "notes_on_the_results": {"notes": ["The line at 446 cm⁻¹ is 69% as strong as the strongest, so the calculation's error could make them change places.", "In the vibration at 844 cm⁻¹, with the largest move of an atom taken as 0.1 Å, the first-order changes of length include +0.09 to +0.10 Å for W–O (1.92 to 1.93 Å long) and −0.08 to 0.00 Å for Sc–O (2.09 to 2.11 Å long, and changing most at 2.09).", "For the three strongest lines, the sites with at least 15% of the kinetic energy are: O2 (71%) and O1 (29%) in the A1g line at 844 cm⁻¹; O1 (76%) and O2 (22%) in the Eg line at 446 cm⁻¹; O2 (94%) in the A1g line at 521 cm⁻¹. An element's sites are numbered in the structure's order.", "With a least direct gap of only 2.91 eV in r²SCAN, the Raman strengths are rough, and in our test a gap of 1.2 eV gave ZnO the wrong strongest line. They grow fast as a gap narrows, so any error in the gap shows in them, and a laser of 2.33 eV that is near the real gap, or above it, gives other strengths, by resonance.", "A separate calculation of its harmonic spectrum, by frozen waves, found no imaginary mode at its own wavevectors.", "The remaining notes are on the crystal's structure and ground state.", "The crystal lies 9 meV per atom above another structure of this formula, one built by analogy with a form of Sc₂TeO₆, in space group P321."]}, "run_times": {"this_property": ["r²SCAN DFPT Γ-point phonons, permittivity and Born charges with their ground state (18 atoms, 64 k-points, further k-points of its own for the field's response): 36 s on 16 vCPUs (AMD EPYC).", "r²SCAN DFPT Raman tensors and χ⁽²⁾ with their ground state (18 atoms, 75 k-points, further k-points of its own for the field's response): 52 s on 16 vCPUs (AMD EPYC).", "Together these used 23 vCPU-minutes."]}}